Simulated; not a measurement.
{"material": "amorphous Hf₅₄Y₄₆ oxide", "nominal_atomic_percent": {"Hf": 19.49, "O": 63.9, "Y": 16.61}, "how_its_cells_were_made": "The learned potential PET-MAD-S 1.6 cooled 6 melts of about 97 atoms (starting temperature 4400 to 4500 K) at 98 to 860 K/ps, with its pressure corrected to DFT's, to 45% of their starting temperature, and then to 300 K in a few ps. VASP, in r²SCAN+rVV10 without spin, then relaxed each glass's atoms and volume at 0 K. Springs kept the hot anions from pairing. So fast a quench leaves more disorder than a real glass has, and the composition may really crystallise or unmix.", "cell": "Number 2 of 6. One cell's values scatter about the glass's.", "atoms_in_the_cell": {"Hf": 19, "O": 62, "Y": 16}, "structure": {"method": "A learned potential's quench, last relaxed in r²SCAN+rVV10 by our DFT code.", "cubic_cell_side_angstrom": 10.99, "positions_angstrom": {"Hf": [[8.34, 1.05, 7.38], [5.57, 1.09, 9.34], [6.22, 4.2, 3.61], [2.61, 8.15, 1.92], [2.58, 10.69, 10.14], [0.63, 3.83, 6.83], [10.3, 6.11, 8.64], [7.37, 7.31, 9.21], [10.02, 7.16, 0.8], [3.11, 4.82, 3.84], [2.53, 0.79, 7.16], [8.46, 10.19, 10.16], [8.22, 1.82, 1.26], [10.78, 10.29, 1.69], [4.71, 2.45, 1.18], [3.74, 3.91, 9.19], [1.7, 1.96, 1.81], [9.38, 7.91, 4.01], [4.94, 6.24, 6.67]], "O": [[10.75, 5.59, 1.77], [10.45, 5.44, 6.73], [9.44, 0.05, 6.02], [6.25, 5.92, 10.21], [9.75, 9.88, 3.36], [7.04, 0.51, 0.18], [0.05, 4.28, 9.0], [3.35, 7.27, 7.33], [0.54, 7.52, 7.75], [6.41, 5.86, 2.58], [7.18, 3.17, 5.07], [8.19, 5.67, 8.05], [9.59, 0.27, 8.82], [10.29, 3.5, 5.04], [4.75, 9.0, 5.25], [2.67, 6.18, 2.14], [8.98, 5.95, 4.35], [6.0, 10.38, 2.94], [0.41, 2.85, 0.59], [6.86, 2.36, 8.14], [1.21, 1.91, 6.21], [9.65, 0.58, 0.48], [3.3, 5.62, 10.26], [4.47, 4.2, 2.21], [9.56, 2.66, 7.49], [0.66, 8.42, 1.6], [3.32, 8.89, 0.09], [2.6, 9.2, 3.54], [4.14, 10.56, 8.55], [8.94, 6.36, 10.29], [1.51, 0.13, 0.75], [8.66, 3.04, 10.75], [6.56, 2.74, 2.11], [4.03, 0.86, 5.82], [1.75, 4.82, 5.3], [8.71, 7.6, 2.23], [1.67, 3.74, 2.81], [2.35, 4.03, 7.89], [5.14, 4.6, 7.79], [8.85, 1.45, 3.11], [4.55, 3.74, 4.72], [0.57, 6.6, 10.32], [6.73, 0.51, 6.06], [8.9, 8.62, 8.68], [4.43, 0.58, 0.01], [0.68, 0.79, 3.0], [3.01, 3.04, 0.17], [6.08, 7.62, 7.65], [9.71, 9.14, 0.27], [3.89, 6.5, 4.75], [1.32, 9.44, 9.35], [0.33, 7.43, 4.49], [6.38, 5.78, 5.3], [6.99, 10.79, 8.6], [4.16, 2.05, 8.22], [7.72, 8.66, 4.87], [4.78, 7.99, 2.01], [1.6, 1.1, 8.98], [1.73, 10.06, 6.52], [5.53, 3.01, 10.33], [6.9, 8.79, 10.55], [3.61, 1.39, 2.49]], "Y": [[5.99, 7.61, 3.91], [1.39, 4.83, 0.53], [7.34, 4.14, 9.47], [2.19, 8.01, 5.55], [10.98, 5.21, 3.9], [8.48, 4.7, 6.01], [5.6, 9.72, 7.04], [10.57, 1.42, 4.71], [10.58, 2.19, 9.71], [7.79, 10.79, 4.22], [5.45, 2.52, 6.34], [4.07, 10.73, 3.99], [4.96, 6.03, 0.95], [10.82, 9.58, 7.77], [5.51, 9.75, 0.89], [2.28, 7.48, 9.22]]}}, "density": {"method": "The volume that VASP's r²SCAN+rVV10 gave after the learned potential's quench.", "known_error": "It was 4% from the measured density (root mean square) in 45 oxide glasses and dense films.", "g_per_cm3": 7.26}, "thermal_conductivity": {"method": "Calculated by the harmonic theory of Allen and Feldman, in r²SCAN+rVV10 without spin, by our plane-wave PAW DFT code. That relaxed the cell's atoms again at its volume, to 0.003 eV/Å, and found its force constants by perturbation theory, at 500 eV and Γ. They were interpolated to 4×4×4 wavevectors, with the long-ranged forces of the Born charges. A mode's diffusivity sums its couplings to the others by the heat flux, and we gave that sum's delta function a Gaussian's standard deviation of 1.1 meV, which is four spacings of the lower half of the modes. The modes have Bose–Einstein statistics, and the structure is frozen at every temperature. Anharmonicity, the long free paths of sound waves, any electrons' heat and a film's interfaces are left out.", "known_error": "It usually reads low, and it failed its check on films. For about 55 bulk oxide glasses at room temperature, it gave a median 0.8 of the measured value, and 0.65 to 1.1 for eight in ten. About a quarter of those were measured as diffusivities, which we multiplied by our own heat capacities. For 19 oxide and nitride films the median was 0.8 too, but that range was 0.5 to 1.6, and it predicted the changes between one laboratory's films no better than assuming none. In–Zn and In–Ga–Zn oxides read 0.45 to 0.75, and no oxide of Hf or Zr could be checked. Other temperatures are nearly unchecked, and the cold values can be much lower still, as Si₃N₄'s was at 100 K.", "at_300_k_w_per_m_k": 0.798, "along_x_y_and_z_at_300_k_w_per_m_k": [0.81, 0.757, 0.828], "by_temperature_w_per_m_k": {"100 K": 0.423, "150 K": 0.571, "200 K": 0.675, "250 K": 0.748, "300 K": 0.798, "400 K": 0.86, "500 K": 0.894, "600 K": 0.914}}, "dielectric_response": {"method": "Perturbation theory in r²SCAN+rVV10 by our DFT code, on a shifted 2×2×2 mesh, with the ions' part from the harmonic modes at Γ. One soft mode can dominate that part in a cell.", "known_error": "These weren't themselves checked against measurements. In 356 oxide cells both constants were a median 2% above those of a method in VASP, whose static constant erred by about 25% against measured oxides. That one was 1.6 to 1.8 times too high for five of nine films with much La or Zr, and only 0.4 to 0.6 of the four highest measured constants, those of Nb₂O₅, SrTa₂O₆, LaLuO₃ and a bismuth borate.", "electronic_dielectric_constant": 4.02, "static_dielectric_constant": 19.1, "mean_born_charges_e": {"Hf": 4.77, "O": -2.45, "Y": 3.82}}, "notes_on_the_results": {"remarks": ["2 of the 6 melts showed Bragg peaks at first, and ended amorphous only when cooled again, faster."]}, "run_times": ["r²SCAN+rVV10 relaxation, perturbation theory with a field and Allen–Feldman sums in our DFT code (97 atoms): 492 s on 16 vCPUs (AMD EPYC)."]}